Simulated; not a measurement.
{"material": "Nb(110) on Ti₂N(101) (anti-rutile structure)", "family": "metal films on conducting carbides and nitrides", "design": {"metal": "Nb(110)", "substrate": "Ti2N(101)"}, "interface": "Nb(110) on Ti₂N(101) (anti-rutile structure)", "metal_structure": "bcc", "model": "A clean film on a clean face, at 0 K. It is strained to a common cell with at least six of its atoms to a layer, and never to a smaller one or a multiple of that, even where the two lattices match, so it usually meets the face at many different sites. The work of adhesion is the work to part them, or twice the metal's surface energy if that is less. The contact angle follows from it by the Young–Dupré equation.", "method": "r²SCAN+rVV10 with PAW at 450 eV, in the DFT code. The learned potential PET-MAD searched for the face's reconstruction and the film's placing, and DFT relaxed the lowest that it found, with the ceramic's lower half held and the film's outer layers rigid. There is no dipole correction. Each material's crystal and surface energy, and an insulator's band edges, were calculated once beforehand, and aren't among this design's timed runs.", "check_against_measurements": {"summary": "The work of adhesion was compared with published wetting, mostly read at second hand (Samsonov 1980, Xiao 1996, Nicholas 1998, Frage 2002, and others). Nearly all is of liquid drops, whose works were divided by 0.78, the median ratio of the liquids' measured tensions to the calculated surface energies. Only six pairs on these crystals were scored, too few for a verdict. Changes between Ag, Cu, Co and Ni on TiN were 0.89 J/m² off, against 1.68 for predicting none. The one change of substrate was 2.7 J/m² off, against a single doubtful angle for Co on ZrN, so the least change is supported only for a change of metal. On TiN and TiC, Ag, Cu, Co and Sn came out 0.5 to 1.2 J/m² too high. Pairs that reacted in the laboratory or were disputed were left out, though some are allowed here, such as Co on TiC. The angle was not scored, and the height is unchecked. Those six are all on the rock salt structure. Two that were found later, Cu on Mo₂C and Ag on Ti₂SnC, were missed by 0.1 and 0.2 J/m². The second was calculated to wet fully, so its value is just twice silver's surface energy. The other structures are unchecked, as are films of Sb, Bi and compounds.", "properties": {"work of adhesion": {"bar": "missed, with an error in a change of 1.30 J/m² where at most 0.45 was allowed, on 4 independent changes where 8 were needed", "least_change_taken_as_resolved": "1.5 J/m²"}}}, "work_of_adhesion_J_per_m2": 3.58, "work_to_part_J_per_m2": 3.58, "work_to_part_before_sides_relax_J_per_m2": 4.75, "work_to_part_by_PET_MAD_J_per_m2": 3.28, "given_back_as_sides_relax_J_per_m2": {"film": 1.06, "ceramic": 0.11}, "contact_angle_degrees": 64, "metal_surface_energy_J_per_m2": 2.48, "ceramic_surface_energy_mean_of_both_faces_J_per_m2": 2.99, "first_layer_above_highest_ceramic_atom_angstrom": 1.89, "first_layer_to_nearest_ceramic_atom": {"Nb–Ti": {"least_angstrom": 2.53, "mean_angstrom": 2.71, "film_atoms": 11, "film_atoms_near_the_least": 7, "near_means_within_angstrom": 0.35}, "Nb–N": {"least_angstrom": 2.23, "mean_angstrom": 2.8, "film_atoms": 11, "film_atoms_near_the_least": 6, "near_means_within_angstrom": 0.35}}, "in_the_top_angstrom_of_a_cell_of_the_bare_face": "2 Ti and 2 N", "area_angstrom2": 85.3, "film_principal_strains": [0.057, -0.0442], "angle_as_laid_between_film_shortest_in_plane_bond_and_face_shortest_repeat_degrees": 11.1, "k_mesh": [5, 2, 1], "crystals": ["Ti₂N is indexed in P42/mnm, with a = 4.925 Å, c = 3.019 Å, as DFT relaxed it. It started from the Crystallography Open Database's entry 1100031, which PET-MAD relaxed first."], "structure_relaxed_by_PET_MAD": {"cell_angstrom": [[-5.776, 0.0, 0.0], [0.0, -14.775, 0.0], [0.0, 0.0, 28.867]], "elements": ["Ti", "Ti", "Ti", "Ti", "Ti", "Ti", "N", "N", "N", "N", "N", "N", "Ti", "Ti", "Ti", "Ti", "Ti", "Ti", "Ti", "Ti", "Ti", "Ti", "Ti", "Ti", "N", "N", "N", "N", "N", "N", "Ti", "Ti", "Ti", "Ti", "Ti", "Ti", "Ti", "Ti", "Ti", "Ti", "Ti", "Ti", "N", "N", "N", "N", "N", "N", "Ti", "Ti", "Ti", "Ti", "Ti", "Ti", "Ti", "Ti", "Ti", "Ti", "Ti", "Ti", "N", "N", "N", "N", "N", "N", "Ti", "Ti", "Ti", "Ti", "Ti", "Ti", "Nb", "Nb", "Nb", "Nb", "Nb", "Nb", "Nb", "Nb", "Nb", "Nb", "Nb", "Nb", "Nb", "Nb", "Nb", "Nb", "Nb", "Nb", "Nb", "Nb", "Nb", "Nb", "Nb", "Nb", "Nb", "Nb", "Nb", "Nb", "Nb", "Nb", "Nb", "Nb", "Nb", "Nb", "Nb", "Nb", "Nb", "Nb", "Nb", "Nb", "Nb", "Nb", "Nb", "Nb"], "positions_angstrom": [[-4.244, -6.443, 5.503], [-4.244, -1.518, 5.503], [-4.244, -11.368, 5.503], [-1.361, -5.875, 5.5], [-1.361, -0.95, 5.5], [-1.361, -10.8, 5.5], [-0.214, -7.443, 5.941], [-0.214, -2.518, 5.941], [-0.214, -12.368, 5.941], [-3.103, -9.793, 5.941], [-3.103, -4.868, 5.941], [-3.103, -14.718, 5.941], [-1.957, -8.294, 6.743], [-1.957, -3.369, 6.743], [-1.957, -13.219, 6.743], [-4.846, -8.944, 6.745], [-4.846, -4.019, 6.745], [-4.846, -13.869, 6.745], [-0.134, -6.412, 7.863], [-0.134, -1.486, 7.863], [-0.134, -11.336, 7.863], [-3.022, -5.902, 7.863], [-3.022, -0.977, 7.863], [-3.022, -10.827, 7.863], [-1.834, -7.395, 8.602], [-1.834, -2.47, 8.602], [-1.834, -12.32, 8.602], [-4.722, -9.843, 8.602], [-4.722, -4.918, 8.602], [-4.722, -14.768, 8.602], [-3.486, -8.388, 9.362], [-3.486, -3.463, 9.362], [-3.486, -13.313, 9.362], [-0.598, -8.849, 9.362], [-0.598, -3.924, 9.362], [-0.598, -13.774, 9.362], [-1.717, -6.419, 10.429], [-1.731, -1.498, 10.438], [-1.747, -11.359, 10.449], [-4.611, -5.882, 10.42], [-4.621, -0.962, 10.449], [-4.63, -10.801, 10.448], [-3.411, -7.378, 11.161], [-3.391, -2.463, 11.188], [-3.435, -12.308, 11.203], [-0.549, -9.855, 11.19], [-0.492, -4.92, 11.18], [-0.53, -0.009, 11.204], [-5.163, -8.286, 11.86], [-5.098, -3.378, 11.916], [-5.177, -13.213, 11.91], [-2.288, -8.94, 11.874], [-2.196, -4.001, 11.911], [-2.278, -13.872, 11.913], [-3.22, -6.516, 13.027], [-3.251, -1.599, 13.075], [-3.297, -11.455, 13.118], [-0.288, -5.786, 13.067], [-0.372, -0.882, 13.113], [-0.484, -10.677, 13.098], [-5.007, -7.343, 13.721], [-4.968, -2.412, 13.823], [-5.119, -12.222, 13.772], [-2.246, -9.824, 13.793], [-2.04, -5.02, 13.772], [-2.169, -0.08, 13.814], [-1.093, -8.166, 14.297], [-0.91, -3.399, 14.314], [-1.088, -13.196, 14.296], [-4.087, -9.074, 14.166], [-3.768, -4.055, 14.292], [-3.965, -13.862, 14.302], [-8.256, -12.773, 16.537], [-5.151, -11.516, 15.881], [-8.372, -10.189, 16.054], [-7.921, -15.406, 15.989], [-5.282, -14.159, 16.549], [-7.804, -17.994, 16.596], [-4.836, -16.679, 15.987], [-7.486, -20.618, 15.839], [-10.624, -19.377, 16.53], [-6.002, -23.708, 16.587], [-10.02, -21.825, 15.813], [-9.877, -12.112, 18.662], [-7.209, -10.75, 18.661], [-4.576, -9.424, 18.654], [-9.437, -14.793, 18.686], [-6.768, -13.47, 18.745], [-9.128, -17.476, 18.722], [-6.382, -16.13, 18.656], [-8.63, -20.187, 18.626], [-6.018, -18.811, 18.761], [-7.93, -22.812, 18.549], [-5.438, -21.505, 18.623], [-8.448, -12.782, 21.037], [-5.822, -11.439, 21.037], [-8.973, -10.096, 21.037], [-7.922, -15.468, 21.037], [-5.297, -14.125, 21.037], [-7.397, -18.155, 21.037], [-4.772, -16.811, 21.037], [-6.872, -20.841, 21.037], [-10.023, -19.498, 21.037], [-6.347, -23.527, 21.037], [-9.498, -22.184, 21.037], [-10.023, -12.11, 23.367], [-7.397, -10.767, 23.367], [-4.772, -9.424, 23.367], [-9.498, -14.797, 23.367], [-6.872, -13.454, 23.367], [-8.973, -17.483, 23.367], [-6.347, -16.14, 23.367], [-8.448, -20.169, 23.367], [-5.822, -18.826, 23.367], [-7.922, -22.856, 23.367], [-5.297, -21.512, 23.367]]}, "structure_relaxed_by_DFT": {"cell_angstrom": [[-5.776, 0.0, 0.0], [0.0, -14.775, 0.0], [0.0, 0.0, 28.867]], "elements": ["Ti", "Ti", "Ti", "Ti", "Ti", "Ti", "N", "N", "N", "N", "N", "N", "Ti", "Ti", "Ti", "Ti", "Ti", "Ti", "Ti", "Ti", "Ti", "Ti", "Ti", "Ti", "N", "N", "N", "N", "N", "N", "Ti", "Ti", "Ti", "Ti", "Ti", "Ti", "Ti", "Ti", "Ti", "Ti", "Ti", "Ti", "N", "N", "N", "N", "N", "N", "Ti", "Ti", "Ti", "Ti", "Ti", "Ti", "Ti", "Ti", "Ti", "Ti", "Ti", "Ti", "N", "N", "N", "N", "N", "N", "Ti", "Ti", "Ti", "Ti", "Ti", "Ti", "Nb", "Nb", "Nb", "Nb", "Nb", "Nb", "Nb", "Nb", "Nb", "Nb", "Nb", "Nb", "Nb", "Nb", "Nb", "Nb", "Nb", "Nb", "Nb", "Nb", "Nb", "Nb", "Nb", "Nb", "Nb", "Nb", "Nb", "Nb", "Nb", "Nb", "Nb", "Nb", "Nb", "Nb", "Nb", "Nb", "Nb", "Nb", "Nb", "Nb", "Nb", "Nb", "Nb", "Nb"], "positions_angstrom": [[-4.244, -6.443, 5.503], [-4.244, -1.518, 5.503], [-4.244, -11.368, 5.503], [-1.361, -5.875, 5.5], [-1.361, -0.95, 5.5], [-1.361, -10.8, 5.5], [-0.214, -7.443, 5.941], [-0.214, -2.518, 5.941], [-0.214, -12.368, 5.941], [-3.103, -9.793, 5.941], [-3.103, -4.868, 5.941], [-3.103, -14.718, 5.941], [-1.957, -8.294, 6.743], [-1.957, -3.369, 6.743], [-1.957, -13.219, 6.743], [-4.846, -8.944, 6.745], [-4.846, -4.019, 6.745], [-4.846, -13.869, 6.745], [-0.134, -6.412, 7.863], [-0.134, -1.486, 7.863], [-0.134, -11.336, 7.863], [-3.022, -5.902, 7.863], [-3.022, -0.977, 7.863], [-3.022, -10.827, 7.863], [-1.834, -7.395, 8.602], [-1.834, -2.47, 8.602], [-1.834, -12.32, 8.602], [-4.722, -9.843, 8.602], [-4.722, -4.918, 8.602], [-4.722, -14.768, 8.602], [-3.486, -8.388, 9.362], [-3.486, -3.463, 9.362], [-3.486, -13.313, 9.362], [-0.598, -8.849, 9.362], [-0.598, -3.924, 9.362], [-0.598, -13.774, 9.362], [-1.733, -6.408, 10.421], [-1.739, -1.495, 10.436], [-1.76, -11.349, 10.436], [-4.622, -5.896, 10.416], [-4.632, -0.973, 10.443], [-4.64, -10.817, 10.439], [-3.41, -7.378, 11.162], [-3.396, -2.462, 11.19], [-3.43, -12.305, 11.191], [-0.547, -9.856, 11.177], [-0.497, -4.928, 11.175], [-0.531, -0.018, 11.201], [-5.131, -8.323, 11.86], [-5.086, -3.412, 11.916], [-5.148, -13.249, 11.9], [-2.252, -8.906, 11.867], [-2.189, -3.984, 11.903], [-2.254, -13.844, 11.906], [-3.25, -6.496, 13.023], [-3.279, -1.581, 13.072], [-3.325, -11.425, 13.09], [-0.328, -5.832, 13.041], [-0.404, -0.917, 13.088], [-0.492, -10.733, 13.042], [-5.021, -7.36, 13.72], [-4.979, -2.425, 13.789], [-5.116, -12.24, 13.733], [-2.207, -9.846, 13.77], [-2.048, -5.032, 13.759], [-2.162, -0.077, 13.783], [-1.035, -8.253, 14.319], [-0.901, -3.445, 14.32], [-1.048, -13.248, 14.311], [-4.027, -9.054, 14.163], [-3.761, -4.042, 14.306], [-3.936, -13.831, 14.297], [-8.292, -12.733, 16.51], [-5.147, -11.445, 15.82], [-8.462, -10.102, 16.086], [-7.919, -15.399, 15.97], [-5.314, -14.111, 16.557], [-7.826, -17.984, 16.581], [-4.837, -16.629, 15.941], [-7.46, -20.652, 15.854], [-10.654, -19.338, 16.517], [-5.977, -23.7, 16.677], [-10.052, -21.816, 15.82], [-9.95, -12.093, 18.629], [-7.249, -10.761, 18.585], [-4.596, -9.402, 18.703], [-9.45, -14.8, 18.653], [-6.822, -13.482, 18.742], [-9.138, -17.465, 18.702], [-6.366, -16.117, 18.593], [-8.63, -20.179, 18.602], [-6.026, -18.79, 18.758], [-7.976, -22.773, 18.595], [-5.477, -21.457, 18.576], [-8.473, -12.772, 20.983], [-5.848, -11.429, 20.983], [-8.998, -10.086, 20.983], [-7.948, -15.459, 20.983], [-5.322, -14.116, 20.983], [-7.423, -18.145, 20.983], [-4.797, -16.802, 20.983], [-6.898, -20.831, 20.983], [-10.049, -19.488, 20.983], [-6.373, -23.518, 20.983], [-9.524, -22.174, 20.983], [-10.049, -12.101, 23.313], [-7.423, -10.758, 23.313], [-4.797, -9.414, 23.313], [-9.524, -14.787, 23.313], [-6.898, -13.444, 23.313], [-8.998, -17.473, 23.313], [-6.373, -16.13, 23.313], [-8.473, -20.16, 23.313], [-5.848, -18.817, 23.313], [-7.948, -22.846, 23.313], [-5.322, -21.503, 23.313]]}, "run_times": ["search of a film's placings with PET-MAD (116 atoms): 57 s on 16 vCPUs (Intel Xeon).", "r²SCAN+rVV10 relaxation of a slab, 5 runs (44 to 116 atoms): 40 to 748 s each on 16 vCPUs (AMD EPYC, Intel Xeon)."]}